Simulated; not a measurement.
{"molecule": "SiH2(NMe2)", "what": "The cross section and rate for the ionisation of (dimethylamido)dihydridosilicon by electrons, with its polarisability, in the gas", "formula": "C2H8NSi", "ligands": {"NMe2": "dimethylamido"}, "about": "Each species is calculated as one molecule in vacuum, in its lowest form found. Molecules are chosen to fill series, and some have never been made.", "series": ["The ions of MH2(NMe2), in the gas", "The ions of Si(NMe2)X2, in the gas", "The ions of SiH2X, in the gas", "The ions of SiHₙ(NMe2), in the gas", "The ions of SiH₃₋ₙ(NMe2)ₙ, in the gas", "The ions of SiH2(NMe2)ₙ, in the gas"], "method": {"structure": "The lowest form found of the neutral, a doublet, from starts that the learned potential OrbMol-v2 proposed. It was relaxed in ωB97X-D3(BJ), in PySCF.", "cross_section": "The binary-encounter-Bethe (BEB) model of Kim and Rudd (Phys. Rev. A 50, 3954), a formula with no fitted constant, on the binding and kinetic energies of Hartree–Fock orbitals from PySCF 2.15.1. Those are in def2-TZVP. The level with the largest share (97%) of the orbital that ωB97X-D3(BJ)'s ion lacks is moved to ωB97M-V's vertical ionisation energy, as is any that lies above that, and the others keep Hartree–Fock's energies, which are often too deep. The rates depend strongly on those levels, so they're rougher than the peak. It's the total over all the ions that a collision gives, but leaves out excitation followed by autoionisation. Orbitals of like energies are listed together. Atoms beyond Ne have that basis uncontracted, and SBKJC core potentials, after Huo and Kim (Chem. Phys. Lett. 319, 576). Ionisation from those cores is left out.", "on_G₀W₀'s_levels": "The same sum, on ωB97X-D3(BJ)'s orbitals in that basis, with their binding energies from PySCF's G₀W₀ (density-fitted, by analytic continuation), and with no level moved. Each estimates a band of the photoelectron spectrum, without spin–orbit coupling, though beyond about 20 eV a real band often breaks up into satellites. Levels that DFT puts deeper than 40 eV only keep DFT's energies, and are marked so. A level's make-up is Löwdin's, in the free atoms' orbitals. Each spin has levels of its own, which only roughly stand for the ion's multiplets.", "dipole_and_polarisability": "ωB97M-V without its VV10 term, in PySCF, with all electrons in x2c-TZVPPall and diffuse functions. The polarisability is the electronic part alone, from the dipole in small static fields."}, "checks_against_measurements": ["On 13 measured peak cross sections of main-group molecules (etchants, CO2 and halides of Si, Ga, Ge and Sn), BEB on Hartree–Fock's levels is off by a mean of 1.54 Å² (20.6%), and it misses the limits that were set beforehand (20% in values, 50% in their differences, and 85% of those with the right sign). Its mean signed error is -9.8%, and its largest is 3.71 Å². Its differences between related molecules are 38% off, and 10 of the 11 that are clearly not zero have the right sign. On those 13, BEB on G₀W₀'s levels is off by 22.7%, and misses the limits too. On 7 more (alcohols, oxides of nitrogen and C2H2), which are too few to judge, the two are off by 12.5% and 20.6%, or 16.1% and 19.5% with a rough value for SiMe4.", "The rates, and the cross sections away from the peak, aren't checked.", "On 240 measured photoelectron bands up to 20 eV, of 50 small closed-shell molecules with no metal (matched in order), G₀W₀ is off by a mean of 0.24 eV (1.6%) and at most 1.0 eV, which passes the limit of 3% that was set beforehand. On 58 measured first bands of closed shells, many with heavy atoms, G₀W₀ is off by a mean of 0.15 eV (1.3%) and at most 0.5 eV, which passes the limit of 3% that was set beforehand. Radicals' aren't checked.", "On 16 measured polarisabilities (of hydrides, halides, three metallocenes and OsO4), ωB97M-V is off by a mean of 0.31 Å³ (3.6%), which passes the limit of 6% that was set beforehand, as do its trends. It had no case like this one, so this counts as unchecked."], "vertical_ionisation_energy_eV": {"ωB97M-V": 7.0, "PBE0-D3(BJ)": 7.1, "r²SCAN-D4": 7.06, "B2GP-PLYP-D3(BJ)": 6.97, "CCSD(T)": 6.94}, "Hartree–Fock_orbitals_[binding_eV,kinetic_eV,electrons]": [[8.0, 23.9, 1, "moved to the ionisation energy"], [9.7, 36.9, 1], [11.1, 31.8, 1], [12.6, 16.3, 1], [12.9, 16.5, 1], [13.4, 33.6, 2], [14.2, 33.8, 2], [14.9, 27.6, 2], [15.9, 20.0, 1], [16.4, 21.8, 1], [16.7, 33.0, 2], [17.1, 26.4, 2], [18.8, 24.6, 1], [19.4, 22.3, 1], [23.4, 36.0, 2], [26.1, 37.0, 2], [32.7, 46.4, 2], [306.2, 435.9, 4], [423.0, 601.8, 2]], "BEB_cross_section_Å²": {"8 eV": 0.188, "10 eV": 0.574, "12 eV": 1.05, "15 eV": 2.11, "20 eV": 4.61, "30 eV": 8.36, "50 eV": 11.3, "70 eV": 11.8, "100 eV": 11.3, "200 eV": 8.78, "500 eV": 5.06, "1000 eV": 3.04}, "its_peak": {"eV": 70, "Å²": 11.8}, "BEB_rate_coefficient_for_Maxwellian_electrons_m³_per_s": {"kT = 2 eV": {"value": 6.9e-16, "with_the_methods'_highest_and_lowest_ionisation_energies": [6.5e-16, 7.1e-16]}, "kT = 3 eV": {"value": 3.7e-15, "with_the_methods'_highest_and_lowest_ionisation_energies": [3.6e-15, 3.8e-15]}, "kT = 5 eV": {"value": 1.9e-14, "with_the_methods'_highest_and_lowest_ionisation_energies": [1.8e-14, 1.9e-14]}, "kT = 10 eV": {"value": 8.7e-14, "with_the_methods'_highest_and_lowest_ionisation_energies": [8.6e-14, 8.8e-14]}}, "on_G₀W₀'s_levels": {"G₀W₀_levels_[binding_eV,kinetic_eV,electrons,make-up]": [[7.3, 24.6, 1, "48% Si 3p, 25% N 2p"], [9.2, 36.0, 1, "60% N 2p"], [10.1, 32.3, 1, "46% N 2p, 26% Si 3p"], [12.0, 16.6, 1, "59% H 1s, 34% Si 3p"], [12.4, 16.9, 1, "59% H 1s, 33% Si 3p"], [12.7, 34.6, 2, "32% N 2p, 29% H 1s"], [13.6, 33.9, 2, "52% C 2p, 32% H 1s"], [14.3, 28.2, 2, "59% C 2p, 38% H 1s"], [15.2, 21.4, 2, "38% H 1s, 32% C 2p"], [15.7, 34.1, 2, "45% C 2p, 29% N 2p"], [15.9, 26.5, 2, "50% C 2p, 24% H 1s"], [17.7, 24.3, 2, "28% H 1s, 22% C 2p"], [21.0, 36.2, 2, "28% H 1s, 23% C 2s"], [23.4, 38.2, 2, "47% C 2s, 31% H 1s"], [28.1, 47.1, 2, "46% N 2s, 24% C 2s"], [280.3, 435.5, 4, "99% C 1s", "DFT's"], [392.1, 601.4, 2, "100% N 1s", "DFT's"]], "BEB_cross_section_Å²": {"8 eV": 0.108, "10 eV": 0.5, "12 eV": 1.06, "15 eV": 2.38, "20 eV": 5.29, "30 eV": 9.38, "50 eV": 12.4, "70 eV": 12.9, "100 eV": 12.3, "200 eV": 9.47, "500 eV": 5.43, "1000 eV": 3.26}, "its_peak": {"eV": 68, "Å²": 12.9}, "BEB_rate_coefficient_for_Maxwellian_electrons_m³_per_s": {"kT = 2 eV": 6.5e-16, "kT = 3 eV": 3.9e-15, "kT = 5 eV": 2.1e-14, "kT = 10 eV": 9.7e-14}, "agreement": "Its first level, at 7.34 eV, is 5% above ωB97M-V's vertical ionisation energy. Its peak is 9% above that on Hartree–Fock's levels, and its rate at kT = 3 eV is 4% above theirs."}, "in_ωB97M-V": {"dipole_moment_D": 1.6, "mean_polarisability_Å³": 10.7}, "atoms_in_ωB97X-D3(BJ)_Å": "Si 0.000 0.000 0.000; H -0.051 0.461 1.420; H -0.771 0.925 -0.884; C 2.019 0.148 -1.896; N 1.646 0.086 -0.497; C 2.730 -0.310 0.380; H 2.361 -0.825 -2.272; H 2.831 0.871 -2.041; H 1.168 0.469 -2.500; H 2.391 -0.320 1.418; H 3.562 0.399 0.300; H 3.112 -1.309 0.133", "run_times": ["ωB97X-D3(BJ) relaxations of a neutral species, with its vibrations, and its single points in four functionals and with spin–orbit coupling, and its ions at that structure, its Hartree–Fock orbitals and its dipole in small fields, in PySCF (12 atoms): 854 s on 4 vCPUs (AMD EPYC).", "ωB97X-D3(BJ) single points of a neutral and its cation, with the neutral's Hartree–Fock orbitals and G0W0 levels, in PySCF (12 atoms): 35 s on 4 vCPUs (AMD EPYC)."]}